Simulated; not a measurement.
{"series": "A free film of tetragonal (P4₂/nmc) ZrO2 with (101) faces, 6 layers of cations thick, in a 1×2 cell, at its crystal's own lattice, bare, doped with 1 × (a dopant's neutral group) in the cell", "what_changes": "the dopant", "about": "These values are gathered from the members' own records, and the series may have further members that aren't given here. A pair of members is compared in the methods that have both. The methods disagree on it if two put it in opposite orders, each by more than any stated margin, and it's otherwise too close to tell if one is within that margin. Signs are counted likewise. A percentage is null where the mean size is within the margin. Agreement between methods doesn't show that they're right.", "quantities": [{"quantity": "the segregation energy from the middle to the top layer, in eV for each atom of the first-named dopant", "methods_and_checks": ["Single points, in VASP unless another code is named, on r²SCAN+rVV10 structures that the learned potential PET-MAD searched, at 0 K with static nuclei. One-shot HSE06 is HSE06's energy and levels on r²SCAN+rVV10's orbitals, without self-consistency. Each member is in the lowest form that was found to keep its phase and its dopants' depth, and their sites in those needn't be alike. r²SCAN+rVV10's segregation energies, against 4 estimated from annealed surfaces (Y in ZrO2 and Al2O3, Ca in MgO and Mg in Al2O3): 143% off on average (our mark is 50%), and 3 are too large in size; 4 of 4 have the right sign. This missed our marks. Their trends across dopants, and the solution energies, are unchecked. A search with twice the effort, from another seed, found a lower form, by over 0.05 eV a cell, in 3 of 35 of the dopants' depths that keep their phase. The largest gain was 1.05 eV a cell, or 70% of their mean solution energy."], "members": [{"member": "2 Al for Zr and 1 O vacancy", "note": "Its record lists doubts. With the dopants in the second layer, the O vacancy has ended at or partly at the top face, so the values there include its own segregation.", "r²SCAN+rVV10": -0.431, "r²SCAN": -0.445, "PBEsol": -0.299, "LDA": -0.231, "one-shot HSE06": -0.452}, {"member": "2 La for Zr and 1 O vacancy", "note": "Its record lists doubts.", "r²SCAN+rVV10": -1.722, "r²SCAN": -1.698, "PBEsol": -1.53, "LDA": -1.58, "one-shot HSE06": -1.681}, {"member": "2 Y for Zr and 1 O vacancy", "r²SCAN+rVV10": -0.88, "r²SCAN": -0.854, "PBEsol": -0.772, "LDA": -0.796, "one-shot HSE06": -0.849}, {"member": "1 Si for Zr", "r²SCAN+rVV10": -0.255, "r²SCAN": -0.279, "PBEsol": -0.187, "LDA": -0.104, "one-shot HSE06": -0.304}], "agreement": {"margin": 0.03, "all methods": {"on_each_member's_sign": {"agree": 4, "disagree": 0}, "on_each_pair's_order": {"agree": 6, "disagree": 0}}, "r²SCAN against r²SCAN+rVV10": {"on_each_member's_sign": {"agree": 4, "disagree": 0}, "on_each_pair's_order": {"agree": 6, "disagree": 0}, "mean_difference": 0.003, "mean_absolute_difference_as_percent_of_the_mean_size": 2.7, "mean_absolute_difference_in_changes_between_members_as_percent_of_their_mean_size": 3.9}, "PBEsol against r²SCAN+rVV10": {"on_each_member's_sign": {"agree": 4, "disagree": 0}, "on_each_pair's_order": {"agree": 6, "disagree": 0}, "mean_difference": 0.125, "mean_absolute_difference_as_percent_of_the_mean_size": 15.2, "mean_absolute_difference_in_changes_between_members_as_percent_of_their_mean_size": 8.2}, "LDA against r²SCAN+rVV10": {"on_each_member's_sign": {"agree": 4, "disagree": 0}, "on_each_pair's_order": {"agree": 6, "disagree": 0}, "mean_difference": 0.144, "mean_absolute_difference_as_percent_of_the_mean_size": 17.5, "mean_absolute_difference_in_changes_between_members_as_percent_of_their_mean_size": 7.4}, "one-shot HSE06 against r²SCAN+rVV10": {"on_each_member's_sign": {"agree": 4, "disagree": 0}, "on_each_pair's_order": {"agree": 6, "disagree": 0}, "mean_difference": 0.0005, "mean_absolute_difference_as_percent_of_the_mean_size": 4.3, "mean_absolute_difference_in_changes_between_members_as_percent_of_their_mean_size": 6.6}}}, {"quantity": "the segregation energy from the middle to the second layer, in eV for each atom of the first-named dopant", "methods_and_checks": ["Single points, in VASP unless another code is named, on r²SCAN+rVV10 structures that the learned potential PET-MAD searched, at 0 K with static nuclei. One-shot HSE06 is HSE06's energy and levels on r²SCAN+rVV10's orbitals, without self-consistency. Each member is in the lowest form that was found to keep its phase and its dopants' depth, and their sites in those needn't be alike. r²SCAN+rVV10's segregation energies, against 4 estimated from annealed surfaces (Y in ZrO2 and Al2O3, Ca in MgO and Mg in Al2O3): 143% off on average (our mark is 50%), and 3 are too large in size; 4 of 4 have the right sign. This missed our marks. Their trends across dopants, and the solution energies, are unchecked. A search with twice the effort, from another seed, found a lower form, by over 0.05 eV a cell, in 3 of 35 of the dopants' depths that keep their phase. The largest gain was 1.05 eV a cell, or 70% of their mean solution energy."], "members": [{"member": "2 Al for Zr and 1 O vacancy", "note": "Its record lists doubts. With the dopants in the second layer, the O vacancy has ended at or partly at the top face, so the values there include its own segregation.", "r²SCAN+rVV10": -0.517, "r²SCAN": -0.512, "PBEsol": -0.459, "LDA": -0.479, "one-shot HSE06": -0.518}, {"member": "2 La for Zr and 1 O vacancy", "note": "Its record lists doubts.", "r²SCAN+rVV10": -0.717, "r²SCAN": -0.728, "PBEsol": -0.646, "LDA": -0.613, "one-shot HSE06": -0.72}, {"member": "2 Y for Zr and 1 O vacancy", "r²SCAN+rVV10": -0.605, "r²SCAN": -0.582, "PBEsol": -0.564, "LDA": -0.634, "one-shot HSE06": -0.579}, {"member": "1 Si for Zr", "r²SCAN+rVV10": -0.226, "r²SCAN": -0.271, "PBEsol": -0.231, "LDA": -0.14, "one-shot HSE06": -0.333}], "agreement": {"margin": 0.03, "all methods": {"on_each_member's_sign": {"agree": 4, "disagree": 0}, "on_each_pair's_order": {"agree": 5, "disagree": 0, "too_close_to_tell": 1}}, "r²SCAN against r²SCAN+rVV10": {"on_each_member's_sign": {"agree": 4, "disagree": 0}, "on_each_pair's_order": {"agree": 6, "disagree": 0}, "mean_difference": -0.007, "mean_absolute_difference_as_percent_of_the_mean_size": 4.1, "mean_absolute_difference_in_changes_between_members_as_percent_of_their_mean_size": 14.1}, "PBEsol against r²SCAN+rVV10": {"on_each_member's_sign": {"agree": 4, "disagree": 0}, "on_each_pair's_order": {"agree": 6, "disagree": 0}, "mean_difference": 0.0412, "mean_absolute_difference_as_percent_of_the_mean_size": 8.5, "mean_absolute_difference_in_changes_between_members_as_percent_of_their_mean_size": 15.7}, "LDA against r²SCAN+rVV10": {"on_each_member's_sign": {"agree": 4, "disagree": 0}, "on_each_pair's_order": {"agree": 5, "disagree": 0, "too_close_to_tell": 1}, "mean_difference": 0.0497, "mean_absolute_difference_as_percent_of_the_mean_size": 12.4, "mean_absolute_difference_in_changes_between_members_as_percent_of_their_mean_size": 28.6}, "one-shot HSE06 against r²SCAN+rVV10": {"on_each_member's_sign": {"agree": 4, "disagree": 0}, "on_each_pair's_order": {"agree": 6, "disagree": 0}, "mean_difference": -0.0212, "mean_absolute_difference_as_percent_of_the_mean_size": 6.6, "mean_absolute_difference_in_changes_between_members_as_percent_of_their_mean_size": 25.7}}}, {"quantity": "the segregation energy from the second to the top layer, in eV for each atom of the first-named dopant", "methods_and_checks": ["Single points, in VASP unless another code is named, on r²SCAN+rVV10 structures that the learned potential PET-MAD searched, at 0 K with static nuclei. One-shot HSE06 is HSE06's energy and levels on r²SCAN+rVV10's orbitals, without self-consistency. Each member is in the lowest form that was found to keep its phase and its dopants' depth, and their sites in those needn't be alike. r²SCAN+rVV10's segregation energies, against 4 estimated from annealed surfaces (Y in ZrO2 and Al2O3, Ca in MgO and Mg in Al2O3): 143% off on average (our mark is 50%), and 3 are too large in size; 4 of 4 have the right sign. This missed our marks. Their trends across dopants, and the solution energies, are unchecked. A search with twice the effort, from another seed, found a lower form, by over 0.05 eV a cell, in 3 of 35 of the dopants' depths that keep their phase. The largest gain was 1.05 eV a cell, or 70% of their mean solution energy."], "members": [{"member": "2 Al for Zr and 1 O vacancy", "note": "Its record lists doubts. With the dopants in the second layer, the O vacancy has ended at or partly at the top face, so the values there include its own segregation.", "r²SCAN+rVV10": 0.086, "r²SCAN": 0.067, "PBEsol": 0.16, "LDA": 0.247, "one-shot HSE06": 0.066}, {"member": "2 La for Zr and 1 O vacancy", "note": "Its record lists doubts.", "r²SCAN+rVV10": -1.005, "r²SCAN": -0.97, "PBEsol": -0.884, "LDA": -0.967, "one-shot HSE06": -0.961}, {"member": "2 Y for Zr and 1 O vacancy", "r²SCAN+rVV10": -0.276, "r²SCAN": -0.272, "PBEsol": -0.208, "LDA": -0.163, "one-shot HSE06": -0.27}, {"member": "1 Si for Zr", "r²SCAN+rVV10": -0.029, "r²SCAN": -0.008, "PBEsol": 0.044, "LDA": 0.036, "one-shot HSE06": 0.029}], "agreement": {"margin": 0.03, "all methods": {"on_each_member's_sign": {"agree": 3, "disagree": 0, "too_close_to_tell": 1}, "on_each_pair's_order": {"agree": 6, "disagree": 0}}, "r²SCAN against r²SCAN+rVV10": {"on_each_member's_sign": {"agree": 3, "disagree": 0, "too_close_to_tell": 1}, "on_each_pair's_order": {"agree": 6, "disagree": 0}, "mean_difference": 0.0102, "mean_absolute_difference_as_percent_of_the_mean_size": 5.7, "mean_absolute_difference_in_changes_between_members_as_percent_of_their_mean_size": 5.1}, "PBEsol against r²SCAN+rVV10": {"on_each_member's_sign": {"agree": 3, "disagree": 0, "too_close_to_tell": 1}, "on_each_pair's_order": {"agree": 6, "disagree": 0}, "mean_difference": 0.084, "mean_absolute_difference_as_percent_of_the_mean_size": 24.1, "mean_absolute_difference_in_changes_between_members_as_percent_of_their_mean_size": 4.5}, "LDA against r²SCAN+rVV10": {"on_each_member's_sign": {"agree": 3, "disagree": 0, "too_close_to_tell": 1}, "on_each_pair's_order": {"agree": 6, "disagree": 0}, "mean_difference": 0.0942, "mean_absolute_difference_as_percent_of_the_mean_size": 27.0, "mean_absolute_difference_in_changes_between_members_as_percent_of_their_mean_size": 11.8}, "one-shot HSE06 against r²SCAN+rVV10": {"on_each_member's_sign": {"agree": 3, "disagree": 0, "too_close_to_tell": 1}, "on_each_pair's_order": {"agree": 6, "disagree": 0}, "mean_difference": 0.022, "mean_absolute_difference_as_percent_of_the_mean_size": 9.2, "mean_absolute_difference_in_changes_between_members_as_percent_of_their_mean_size": 7.7}}}, {"quantity": "the solution energy in the middle, against the dopants' and the host's own compounds, in eV for each atom of the first-named dopant", "methods_and_checks": ["Single points, in VASP unless another code is named, on r²SCAN+rVV10 structures that the learned potential PET-MAD searched, at 0 K with static nuclei. One-shot HSE06 is HSE06's energy and levels on r²SCAN+rVV10's orbitals, without self-consistency. Each member is in the lowest form that was found to keep its phase and its dopants' depth, and their sites in those needn't be alike. r²SCAN+rVV10's segregation energies, against 4 estimated from annealed surfaces (Y in ZrO2 and Al2O3, Ca in MgO and Mg in Al2O3): 143% off on average (our mark is 50%), and 3 are too large in size; 4 of 4 have the right sign. This missed our marks. Their trends across dopants, and the solution energies, are unchecked. A search with twice the effort, from another seed, found a lower form, by over 0.05 eV a cell, in 3 of 35 of the dopants' depths that keep their phase. The largest gain was 1.05 eV a cell, or 70% of their mean solution energy."], "members": [{"member": "2 Al for Zr and 1 O vacancy", "note": "Its record lists doubts. With the dopants in the second layer, the O vacancy has ended at or partly at the top face, so the values there include its own segregation.", "r²SCAN+rVV10": 1.06, "r²SCAN": 0.964, "PBEsol": 0.891, "LDA": 1.051, "one-shot HSE06": 0.893}, {"member": "2 La for Zr and 1 O vacancy", "note": "Its record lists doubts.", "r²SCAN+rVV10": 0.381, "r²SCAN": 0.333, "PBEsol": 0.189, "LDA": 0.211, "one-shot HSE06": 0.223}, {"member": "2 Y for Zr and 1 O vacancy", "r²SCAN+rVV10": 0.045, "r²SCAN": 0.017, "PBEsol": -0.001, "LDA": 0.045, "one-shot HSE06": -0.012}, {"member": "1 Si for Zr", "r²SCAN+rVV10": 0.836, "r²SCAN": 0.918, "PBEsol": 0.788, "LDA": 0.734, "one-shot HSE06": 1.053}], "agreement": {"margin": 0.03, "all methods": {"on_each_member's_sign": {"agree": 3, "disagree": 0, "too_close_to_tell": 1}, "on_each_pair's_order": {"agree": 5, "disagree": 1}}, "r²SCAN against r²SCAN+rVV10": {"on_each_member's_sign": {"agree": 3, "disagree": 0, "too_close_to_tell": 1}, "on_each_pair's_order": {"agree": 6, "disagree": 0}, "mean_difference": -0.0225, "mean_absolute_difference_as_percent_of_the_mean_size": 10.9, "mean_absolute_difference_in_changes_between_members_as_percent_of_their_mean_size": 15.8}, "PBEsol against r²SCAN+rVV10": {"on_each_member's_sign": {"agree": 3, "disagree": 0, "too_close_to_tell": 1}, "on_each_pair's_order": {"agree": 6, "disagree": 0}, "mean_difference": -0.114, "mean_absolute_difference_as_percent_of_the_mean_size": 19.6, "mean_absolute_difference_in_changes_between_members_as_percent_of_their_mean_size": 16.0}, "LDA against r²SCAN+rVV10": {"on_each_member's_sign": {"agree": 4, "disagree": 0}, "on_each_pair's_order": {"agree": 6, "disagree": 0}, "mean_difference": -0.0703, "mean_absolute_difference_as_percent_of_the_mean_size": 12.1, "mean_absolute_difference_in_changes_between_members_as_percent_of_their_mean_size": 17.2}, "one-shot HSE06 against r²SCAN+rVV10": {"on_each_member's_sign": {"agree": 3, "disagree": 0, "too_close_to_tell": 1}, "on_each_pair's_order": {"agree": 5, "disagree": 1}, "mean_difference": -0.0413, "mean_absolute_difference_as_percent_of_the_mean_size": 25.8, "mean_absolute_difference_in_changes_between_members_as_percent_of_their_mean_size": 35.8}}}, {"quantity": "the solution energy in the top layer, against the dopants' and the host's own compounds, in eV for each atom of the first-named dopant", "methods_and_checks": ["Single points, in VASP unless another code is named, on r²SCAN+rVV10 structures that the learned potential PET-MAD searched, at 0 K with static nuclei. One-shot HSE06 is HSE06's energy and levels on r²SCAN+rVV10's orbitals, without self-consistency. Each member is in the lowest form that was found to keep its phase and its dopants' depth, and their sites in those needn't be alike. r²SCAN+rVV10's segregation energies, against 4 estimated from annealed surfaces (Y in ZrO2 and Al2O3, Ca in MgO and Mg in Al2O3): 143% off on average (our mark is 50%), and 3 are too large in size; 4 of 4 have the right sign. This missed our marks. Their trends across dopants, and the solution energies, are unchecked. A search with twice the effort, from another seed, found a lower form, by over 0.05 eV a cell, in 3 of 35 of the dopants' depths that keep their phase. The largest gain was 1.05 eV a cell, or 70% of their mean solution energy."], "members": [{"member": "2 Al for Zr and 1 O vacancy", "note": "Its record lists doubts. With the dopants in the second layer, the O vacancy has ended at or partly at the top face, so the values there include its own segregation.", "r²SCAN+rVV10": 0.629, "r²SCAN": 0.519, "PBEsol": 0.592, "LDA": 0.82, "one-shot HSE06": 0.441}, {"member": "2 La for Zr and 1 O vacancy", "note": "Its record lists doubts.", "r²SCAN+rVV10": -1.341, "r²SCAN": -1.365, "PBEsol": -1.341, "LDA": -1.369, "one-shot HSE06": -1.457}, {"member": "2 Y for Zr and 1 O vacancy", "r²SCAN+rVV10": -0.835, "r²SCAN": -0.837, "PBEsol": -0.773, "LDA": -0.751, "one-shot HSE06": -0.861}, {"member": "1 Si for Zr", "r²SCAN+rVV10": 0.582, "r²SCAN": 0.639, "PBEsol": 0.601, "LDA": 0.63, "one-shot HSE06": 0.749}], "agreement": {"margin": 0.03, "all methods": {"on_each_member's_sign": {"agree": 4, "disagree": 0}, "on_each_pair's_order": {"agree": 5, "disagree": 1}}, "r²SCAN against r²SCAN+rVV10": {"on_each_member's_sign": {"agree": 4, "disagree": 0}, "on_each_pair's_order": {"agree": 5, "disagree": 1}, "mean_difference": -0.0197, "mean_absolute_difference_as_percent_of_the_mean_size": 5.7, "mean_absolute_difference_in_changes_between_members_as_percent_of_their_mean_size": 7.1}, "PBEsol against r²SCAN+rVV10": {"on_each_member's_sign": {"agree": 4, "disagree": 0}, "on_each_pair's_order": {"agree": 5, "disagree": 0, "too_close_to_tell": 1}, "mean_difference": 0.011, "mean_absolute_difference_as_percent_of_the_mean_size": 3.5, "mean_absolute_difference_in_changes_between_members_as_percent_of_their_mean_size": 4.3}, "LDA against r²SCAN+rVV10": {"on_each_member's_sign": {"agree": 4, "disagree": 0}, "on_each_pair's_order": {"agree": 6, "disagree": 0}, "mean_difference": 0.0737, "mean_absolute_difference_as_percent_of_the_mean_size": 10.4, "mean_absolute_difference_in_changes_between_members_as_percent_of_their_mean_size": 9.5}, "one-shot HSE06 against r²SCAN+rVV10": {"on_each_member's_sign": {"agree": 4, "disagree": 0}, "on_each_pair's_order": {"agree": 5, "disagree": 1}, "mean_difference": -0.0408, "mean_absolute_difference_as_percent_of_the_mean_size": 14.7, "mean_absolute_difference_in_changes_between_members_as_percent_of_their_mean_size": 15.8}}}, {"quantity": "the change in the top's vacuum level over the bottom's, with the dopants in the top layer, in eV", "methods_and_checks": ["Single points, in VASP unless another code is named, on r²SCAN+rVV10 structures that the learned potential PET-MAD searched, at 0 K with static nuclei. One-shot HSE06 is HSE06's energy and levels on r²SCAN+rVV10's orbitals, without self-consistency. Each member is in the lowest form that was found to keep its phase and its dopants' depth, and their sites in those needn't be alike. It hasn't been checked against measurements. A search with twice the effort, from another seed, found a lower form, by over 0.05 eV a cell, in 3 of 35 of the dopants' depths that keep their phase. The largest gain was 1.05 eV a cell, or 70% of their mean solution energy. A doped film often has several nearly tied forms, and which is lowest can change the vacuum's step by 1 eV, or as much as its whole size."], "members": [{"member": "2 Al for Zr and 1 O vacancy", "note": "Its record lists doubts. With the dopants in the second layer, the O vacancy has ended at or partly at the top face, so the values there include its own segregation.", "r²SCAN+rVV10": 0.07, "r²SCAN": 0.07, "PBEsol": 0.06, "LDA": 0.06}, {"member": "2 La for Zr and 1 O vacancy", "note": "Its record lists doubts.", "r²SCAN+rVV10": -0.67, "r²SCAN": -0.67, "PBEsol": -0.64, "LDA": -0.65}, {"member": "2 Y for Zr and 1 O vacancy", "r²SCAN+rVV10": -0.4, "r²SCAN": -0.4, "PBEsol": -0.38, "LDA": -0.38}, {"member": "1 Si for Zr", "r²SCAN+rVV10": 0.44, "r²SCAN": 0.44, "PBEsol": 0.4, "LDA": 0.4}], "agreement": {"margin": 0.05, "all methods": {"on_each_member's_sign": {"agree": 4, "disagree": 0}, "on_each_pair's_order": {"agree": 6, "disagree": 0}}, "r²SCAN against r²SCAN+rVV10": {"on_each_member's_sign": {"agree": 4, "disagree": 0}, "on_each_pair's_order": {"agree": 6, "disagree": 0}, "mean_difference": 0.0, "mean_absolute_difference_as_percent_of_the_mean_size": 0.0, "mean_absolute_difference_in_changes_between_members_as_percent_of_their_mean_size": 0.0}, "PBEsol against r²SCAN+rVV10": {"on_each_member's_sign": {"agree": 4, "disagree": 0}, "on_each_pair's_order": {"agree": 6, "disagree": 0}, "mean_difference": 0.0, "mean_absolute_difference_as_percent_of_the_mean_size": 6.3, "mean_absolute_difference_in_changes_between_members_as_percent_of_their_mean_size": 6.3}, "LDA against r²SCAN+rVV10": {"on_each_member's_sign": {"agree": 4, "disagree": 0}, "on_each_pair's_order": {"agree": 6, "disagree": 0}, "mean_difference": -0.0025, "mean_absolute_difference_as_percent_of_the_mean_size": 5.7, "mean_absolute_difference_in_changes_between_members_as_percent_of_their_mean_size": 5.5}}}]}